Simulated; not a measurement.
{"formula": "Ac3Si2S8I", "space_group": "C2/c", "property": "point defect", "of": {"defect": "Al on Si's site"}, "method": {"name": "DD-RSH-CAM supercell at one k-point, with the atoms held where r²SCAN+rVV10 left them after a search in PBEsol, and corrected for its size", "program": "VASP 6.6.1, with our DFT code for the band gap and the permittivities, and pydefect 0.10.1 for the correction", "known_error": "Four deep acceptors' levels were 0.4 to 1.2 eV deeper than measured."}, "notes": ["Charges from +1 to −1 were calculated, in a supercell of 84 atoms whose images lie 11.1 Å apart. There, at one mean-value k-point, away from Γ, VASP relaxed nine defect structures with PBEsol, and then, with r²SCAN+rVV10, the best at each charge that the defect held. A relaxation stops, often at its first step in the second functional, once it is predicted to gain under 4 meV more in the first or 8 meV in the second, and that gain is counted. One that runs out of steps may have up to 50 meV left. The size correction (after Kumagai and Oba) uses a static permittivity of 10.8 to 12.1 by axis.", "VASP then ran DD-RSH-CAM on four of the defect's structures and on the perfect cell, with the atoms held. Those are the states that were stable in r²SCAN or might become so, and the hybrid hasn't tested any other charge. The valence-band top is the perfect cell's highest level, moved by r²SCAN's step from its k-point to the true top, and the gap of 4.6 eV is DD-RSH-CAM's by our DFT code. These values leave out spin–orbit coupling, which narrows the ground state's gap by 0.08 eV. DD-RSH-CAM's share of exact exchange falls from 100% at short range to 20% at long range, which is the inverse of the crystal's electronic permittivity, and is half way between at 0.4 Å.", "This Al has no valence electron left to give once the defect's charge is −1, so at +1 the further holes are on the host's atoms. Only the nearest neighbours are listed, so longer bonds may be left out.", "The remaining notes are on the crystal's structure and ground state.", "The gap in r²SCAN+rVV10 is typically 20 to 30% too narrow, by our tests."], "values": {"host_band_gap_eV": 4.61, "stable_charges": [1, -1], "transition_levels": [{"charges": "+1/-1", "above_valence_band_eV": 1.34, "below_conduction_band_eV": 3.27}]}, "structure": {"cell": {"a": 16.533, "b": 8.113, "c": 11.149, "beta": 98.15}, "sites": [["Ac", "4e", 0, 0.0891, 0.25], ["Ac", "8f", 0.1953, 0.3831, 0.6782], ["Si", "8f", 0.1599, 0.0374, 0.0304], ["S", "8f", 0.0702, 0.1467, 0.5416], ["S", "8f", 0.1457, 0.2379, 0.1461], ["S", "8f", 0.1515, 0.1042, 0.8459], ["S", "8f", 0.2223, 0.4313, 0.4146], ["I", "4e", 0, 0.5155, 0.25]], "relaxed_in": "r²SCAN+rVV10", "starting_structure": "a guess, made by putting other elements into another crystal's structure, and relaxing or resizing it with learned potentials"}, "ground_state": {"method": "r²SCAN+rVV10", "program": "our DFT code", "energy_above_hull_meV_per_atom": 0, "magnetic_order": "none"}, "notes_on_the_results": {"notes": ["As the Fermi level rises through the gap, the defect's charge goes from +1 to −1. (+1/−1) lies 1.34 eV above the valence-band top and 3.27 eV below the conduction-band bottom. It takes more than one electron at once (negative U), and there the charge 0 lies 0.35 eV higher.", "Counting from the valence-band top, the study from r²SCAN+rVV10's energies, in HSE06's gap of 4.0 eV, has (+1/−1) at 0.86 eV. That puts (+1/−1) 3.14 eV below HSE06's conduction-band bottom.", "At a charge of −1, it has 4 S at 2.22 to 2.25 Å, where Si had 4 S at 2.11 to 2.14 Å. At a charge of +1, it has 4 S at 2.17 to 2.37 Å, where Si had 4 S at 2.11 to 2.14 Å, and lies 0.3 Å off the site, and two S have formed a bond of 2.10 Å."]}, "run_times": {"this_property": ["Our DFT code, r²SCAN DFPT permittivity and Born charges with their ground state (28 atoms, 18 k-points, 144-point k-mesh for the field's response in a reduced basis): 18 min on 16 vCPUs (Intel Xeon).", "Our DFT code, RPA@r²SCAN dielectric matrix at one q-point with its ground state (28 atoms, 1 k-point, 3,088 empty bands, 100 eV screening cutoff): 2.5 min on 16 vCPUs (Intel Xeon).", "Our DFT code, DD-RSH-CAM single point (28 atoms, 9 k-points): 3.2 min on 32 vCPUs (Intel Xeon).", "Our DFT code, DD-RSH-CAM's screened stand-in single point with band energies (28 atoms, 9 k-points, bands at 1 k-point): 3.5 min on 32 vCPUs (Intel Xeon).", "Our DFT code, r²SCAN single point (28 atoms, 18 k-points): 1.7 min on 4 vCPUs (Intel Xeon).", "Our DFT code, r²SCAN single point (28 atoms, 64 k-points): 20 s on 16 vCPUs (AMD EPYC).", "Our DFT code, r²SCAN single point with band energies, 4 runs (28 atoms): from 19 s (18 k-points, bands at 24 k-points) to 1.9 min (18 k-points, bands at 50 k-points) on 16 vCPUs, summing to 3.4 min.", "Our DFT code, HSE06 single point with band energies (28 atoms, 9 k-points, bands at 1 k-point): 5.7 min on 32 vCPUs (Intel Xeon).", "Our DFT code, r²SCAN DFPT Γ-point phonons, permittivity and Born charges with their ground state (28 atoms, 18 k-points, 144-point k-mesh for the field's response in a reduced basis): 85 min on 16 vCPUs (Intel Xeon).", "pydefect, finite-size charge corrections, 16 runs: 2 to 7 s each on 4 vCPUs, summing to 44 s.", "Its runs, timed or not, include those on the perfect crystal, and the semilocal search for the defect's structures."]}}